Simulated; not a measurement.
{"formula": "Tl2O3", "space_group": "Ia-3", "property": "relaxed structure and ground state", "method": {"name": "HSEsol", "program": "dft", "in_general": "The crystal is relaxed with density functional theory in a plane-wave PAW code, using HSEsol, a hybrid of PBEsol with a quarter of exact exchange at short range, with spin. DFT starts from a learned potential's guess (PET-MAD or PET-OMat) where that lies near the starting structure, and from the starting structure too where the guess goes far. A few collinear magnetic orders are tried wherever a moment survives, and the relaxation keeps the starting symmetry unless such an order lowers it. All this is at 0 K, for perfectly ordered crystals, without zero-point energy, spin–orbit coupling, a Hubbard U or long-range dispersion forces. Here r²SCAN relaxes each crystal first and searches its magnetic orders. HSEsol then relaxes it again on a coarser k-mesh, and its energy is corrected to the usual mesh by the change that r²SCAN shows between the two. In HSE06, where we tested it, that leaves an error of about 2 meV per atom in an insulator, and up to 20 in a metal. Where both functionals give a crystal no moments and a gap of over 0.15 eV, and r²SCAN shows that the coarser mesh displaces its structure, that is corrected in the same way.", "caveats": ["HSEsol keeps HSE06's screening length, which HSE06's authors chose partly by its agreement with 13 solids' measured band gaps, and this crystal may have been among them."]}, "structure": {"cell": {"a": 10.447}, "sites": [["Tl", "8a", 0, 0, 0], ["Tl", "24d", 0.2829, 0, 0.25], ["O", "48e", 0.0962, 0.1389, 0.6326]], "relaxed_in": "HSEsol", "starting_structure": "a measured one from the Crystallography Open Database", "before_relaxation": {"space_group": "Ia-3", "cell": {"a": 10.536}, "sites": [["Tl", "8a", 0, 0, 0], ["Tl", "24d", 0.2843, 0, 0.25], ["O", "48e", 0.1069, 0.1482, 0.6397]]}}, "values": {"volume_Å3_per_atom": 14.25, "density_g_per_cm3": 10.64, "formation_energy_eV_per_atom": -0.671, "band_gap_eV": 0.33, "least_direct_gap_eV": 0.33, "magnetic_order": "none"}, "measured": ["Measured at an unlisted temperature: a = 10.536 Å (Berastegui et al., Solid State Sciences 6, 433, 2004; COD 1535188). The relaxed volume is 2.5% smaller. In the measured cell, the relaxed fractional coordinates put every atom within 0.17 Å of its measured place. One Tl atom's 6 nearest O in the measured crystal lie at a mean of 2.42 Å, and in the relaxed one the same atoms lie at a mean of 2.24 Å. Either the calculation or the measurement may be at fault, since published coordinates are often much less sure than the cell."], "notes_on_the_results": {"notes": ["Relaxed Tl₂O₃: space group Ia-3, 40 atoms in the primitive cell, 14.25 Å³ per atom, 10.64 g/cm³", "Neighbours: Tl1 has 6 O at 2.24 Å [TlO₆ octahedron, angles 80 to 100°]. Tl2 has 6 O (2 at 2.20, 2 at 2.27 and 2 at 2.28 Å). O has 4 Tl at 2.20 to 2.28 Å. The shortest Tl–Tl distance is 3.46 Å.", "DFT ends in this structure both from the starting structure and from a learned potential's guess. Those two relaxations were in r²SCAN, from whose result HSEsol went on.", "Formation energy: −0.671 eV per atom, from hcp Tl (space group P6_3/mmc) and O₂ molecules.", "Magnetism: no moments.", "r²SCAN had relaxed the crystal to 14.90 Å³ per atom.", "Band gap (HSEsol): 0.33 eV, direct, at Γ. On this structure r²SCAN has no gap."]}, "run_times": {"this_calculation": ["The learned potential PET-MAD, first guess at the structure, which DFT may not use (40 atoms): 13 s on 4 vCPUs (Intel Xeon).", "r²SCAN single point, 3 runs (40 atoms): from 9 s (3×3×3 k-mesh, spin-polarised) to 31 s (6×6×6 k-mesh) on 16 vCPUs, summing to 49 s.", "r²SCAN single point, 4 runs (40 atoms): from 8 s (3×3×3 k-mesh) to 71 s (32 k-points, spin-polarised, light settings) on 4 vCPUs, summing to 1.9 min.", "r²SCAN relaxation (40 atoms, 4×4×4 k-mesh, 4 steps): 3 s on one H100 GPU.", "r²SCAN relaxation (40 atoms, 3×3×3 k-mesh, 5 steps): 11 s on 16 vCPUs (Intel Xeon).", "HSEsol relaxation (40 atoms, 3×3×3 k-mesh, 6 steps): 7.7 min on 32 vCPUs (AMD EPYC).", "r²SCAN single point with band energies, 3 runs (40 atoms, 5×5×5 k-mesh): from 12 s (bands at 9 k-points) to 37 s (bands at 89 k-points) on 16 vCPUs (Intel Xeon), summing to 70 s.", "HSEsol single point with band energies, 3 runs (40 atoms, 3×3×3 k-mesh): from 66 s (bands at 2 k-points) to 77 s (bands at 1 k-point) on 32 vCPUs (AMD EPYC), summing to 3.6 min.", "Together these used 6.7 vCPU-hours and 3 s of an H100."]}}